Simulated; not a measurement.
{"material": "amorphous SiO₂/largely crystalline HfO₂ with an oxide layer of 50% In and 50% Na", "family": "dipole layers between amorphous silica and largely crystalline hafnia", "design": {"dopant": "Na", "codopant": "In", "share": 50}, "added_cations_1e14_per_cm2": {"In": 3.63, "Na": 3.63}, "method": "Learned potentials made this structure. NEP89 quenched the two films, and PET-MAD relaxed them, and then, with every mass set to 25 u, melted the middle of the stack at 5000 K, held it at 3200 K for 4.5 ps, cooled it to 1400 K in 9 ps and then to 100 K, and relaxed it. r²SCAN at 500 eV (PAW, Γ point, dipole correction) then relaxed it for up to 12 steps, towards 0.12 eV/Å. Atoms tagged 0 stayed where the potentials put them, and those tagged 2 moved as one body. The undoped stacks' and crystalline oxides' values were calculated beforehand in the DFT code, with the same PAW files. A threshold shift is the vacuum step of a blank, which is the same stack with a layer of HfO₂, less this stack's.", "check_against_measurements": "This method missed its check: for six elements, differences between mean shifts were 0.32 V off, where 0.25 was allowed and predicting no change gives 0.44. That supports a large change's direction, and not its size. The other quantities are unchecked. No measured shift was compared for In. No measured shift was compared for Na.", "limits": "There is no silicon channel, gate metal or fixed charge, and the layer was put at the interface by hand. The potentials have no explicit long-range electrostatics. PET-MAD's energies favour large dipoles more than r²SCAN's do, so it probably exaggerates differences between layers. The slab's free faces can set its gap. The melt's height is fixed by an assumed volume for each oxide, which the added thickness mostly repeats.", "note": "This is one small glass. Its step scatters from glass to glass by 0.6 to 1.2 V, depending on the layer, so only the mean of many is a prediction. A state's shares are as the DFT code divides it among the atoms, and another division would give other shares.", "zero_of_the_shifts": "The blank only adds HfO₂ to HfO₂, which should shift nothing, yet its vacuum step lies 0.26 ± 0.05 V from that of the stack with no layer, for an unknown cause. So the zero of these shifts is unsure by about that much, and those from the blank were mostly more negative than the measured ones.", "threshold_shift_of_all_cells_V": {"mean": -0.918, "standard_error": 0.085, "cells": 128, "mean_from_the_stack_with_no_layer": -0.653}, "r2SCAN": {"vacuum_step_hafnia_less_silica_eV": -1.435, "slab_gap_eV": 3.387, "highest_filled_state_shares": {"Si": 0.0, "O": 0.95, "Hf": 0.05, "In": 0.0, "Na": 0.0}, "lowest_empty_state_shares": {"Si": 0.01, "O": 0.54, "Hf": 0.07, "In": 0.33, "Na": 0.05}, "threshold_shift_V": -0.498, "largest_force_left_eV_per_angstrom": 0.096, "dopants": {"In": {"effective_coordination_number": 4.37, "oxygen_bond_angstrom": 2.117, "share_of_its_oxygens_on_Si": 0.33, "share_of_its_oxygens_on_Hf": 0.67}, "Na": {"effective_coordination_number": 4.36, "oxygen_bond_angstrom": 2.48, "share_of_its_oxygens_on_Si": 0.22, "share_of_its_oxygens_on_Hf": 0.83}}, "Si_O_Si_bridges": 45, "oxygens_on_one_Si": 6, "O_O_bonds": 0}, "structure_from_the_learned_potentials": {"cell_angstrom": [10.5, 10.5, 29.0], "elements": "Si O O O O Si Si O O O Si O Si O O Si Si O Si Si O O O O O O O Si O O Si O O O O O O O Si O Si Si O O Si O Si O O O O Si O O O O Si O O O Si O O Si O O Si O O Si Si Si O Hf Hf O O O O O O O O Hf O Hf O O O O O Hf O Hf O Hf O O O O O Hf Hf O O Hf Hf O O O O O Hf Hf O O O O Hf Hf O O O O Hf Hf O O O O Hf Hf O O Hf Hf O Hf Hf O O O Hf O In In Na O In O O O Na O O O Na Na In O", "tags": "0000010110110111001010101011001011000011011001010110110111100001101001002212221211111122212121211221211122121112221111221221121112222221122122111111111111111111", "positions_angstrom": [[2.89, 8.423, 6.022], [7.888, 6.806, 6.37], [8.286, 2.009, 7.348], [9.665, 8.575, 5.874], [4.387, 8.602, 5.446], [9.657, 0.232, 12.44], [6.776, 9.222, 8.903], [4.261, 3.52, 9.861], [0.558, 4.308, 13.019], [8.072, 8.752, 8.039], [9.628, 7.923, 13.234], [9.076, 4.676, 11.071], [1.938, 3.24, 7.089], [7.38, 0.038, 9.675], [6.527, 5.169, 13.211], [8.703, 5.94, 10.11], [1.843, 8.073, 8.563], [3.144, 2.26, 6.609], [7.113, 6.393, 12.352], [1.388, 6.0, 6.564], [6.222, 2.077, 10.771], [4.971, 0.527, 5.857], [0.617, 7.598, 12.527], [1.742, 9.541, 5.664], [7.237, 6.223, 10.723], [8.966, 5.626, 8.558], [9.671, 7.237, 10.408], [0.071, 4.264, 11.452], [0.643, 9.047, 8.022], [0.4, 2.81, 6.785], [0.642, 1.376, 10.227], [2.182, 4.626, 6.326], [3.936, 8.781, 11.972], [0.223, 0.174, 11.199], [7.006, 9.18, 5.612], [5.868, 2.868, 6.301], [1.496, 6.551, 8.095], [10.315, 5.756, 6.266], [0.694, 7.062, 10.94], [5.948, 8.458, 10.08], [8.16, 8.385, 6.445], [7.056, 0.737, 11.11], [7.666, 6.506, 15.79], [10.125, 0.452, 6.394], [8.85, 5.644, 6.935], [2.269, 1.489, 10.115], [0.329, 9.528, 6.484], [1.787, 7.988, 10.177], [4.987, 1.571, 8.36], [0.202, 2.786, 10.886], [0.971, 5.468, 10.767], [9.874, 1.693, 7.366], [8.383, 1.148, 11.96], [6.115, 10.261, 11.98], [2.157, 7.042, 5.586], [6.21, 7.692, 12.588], [5.488, 8.795, 11.634], [2.582, 3.538, 11.669], [8.619, 6.689, 12.992], [5.635, 9.435, 7.776], [4.702, 1.822, 6.768], [6.578, 3.609, 8.662], [3.113, 8.473, 7.639], [2.259, 4.461, 12.993], [10.395, 0.667, 13.788], [1.97, 3.516, 8.674], [2.74, 3.071, 10.091], [10.328, 1.296, 8.851], [8.047, 4.34, 6.471], [5.541, 2.663, 9.445], [7.188, 3.207, 7.193], [5.518, 9.542, 6.163], [3.496, 2.125, 21.726], [10.495, 0.655, 23.119], [7.742, 8.594, 15.839], [6.992, 2.124, 21.73], [5.241, 4.612, 23.496], [5.247, 7.053, 23.547], [1.442, 5.941, 19.358], [5.248, 9.862, 23.492], [7.134, 8.664, 17.664], [6.964, 2.889, 17.957], [8.839, 8.704, 19.898], [1.92, 7.377, 17.999], [9.913, 0.977, 18.643], [10.254, 4.766, 19.429], [10.493, 4.652, 21.539], [10.49, 7.376, 21.734], [0.001, 9.904, 21.535], [8.66, 10.467, 15.976], [1.748, 9.859, 23.49], [7.038, 7.702, 19.32], [3.493, 4.653, 21.54], [3.299, 5.254, 16.019], [10.494, 2.127, 21.733], [7.059, 4.405, 19.372], [1.809, 8.585, 19.863], [3.494, 7.374, 21.736], [8.742, 4.612, 23.494], [5.294, 8.636, 19.929], [6.998, 7.372, 21.727], [3.201, 4.627, 19.372], [6.789, 4.891, 15.15], [2.772, 5.933, 12.737], [1.748, 1.8, 23.542], [3.496, 0.654, 23.117], [3.62, 9.927, 19.408], [8.74, 7.056, 23.554], [1.54, 6.267, 16.363], [1.251, 1.334, 16.282], [8.769, 3.399, 19.983], [3.5, 9.898, 21.535], [6.994, 5.906, 23.123], [8.742, 3.242, 22.021], [5.07, 3.61, 19.723], [4.778, 0.873, 18.778], [3.082, 3.361, 17.684], [2.485, 9.33, 14.827], [6.993, 0.657, 23.121], [8.743, 8.492, 22.018], [3.412, 8.805, 17.715], [1.741, 4.608, 23.495], [8.748, 9.865, 23.486], [3.558, 6.001, 17.955], [1.036, 2.084, 18.098], [1.743, 8.49, 22.018], [5.182, 4.346, 16.198], [8.61, 5.89, 19.113], [1.914, 0.54, 19.16], [5.242, 1.805, 23.549], [5.243, 3.244, 22.021], [5.247, 8.49, 22.02], [1.738, 7.051, 23.548], [6.994, 9.902, 21.538], [10.489, 5.904, 23.124], [4.982, 2.491, 17.655], [0.005, 3.816, 17.718], [1.745, 3.242, 22.019], [3.491, 5.904, 23.126], [8.117, 3.442, 15.278], [8.742, 1.805, 23.548], [6.995, 4.65, 21.539], [0.087, 9.762, 19.328], [1.626, 3.386, 19.877], [2.887, 7.813, 13.415], [0.412, 10.027, 15.591], [7.523, 0.866, 19.615], [4.036, 6.863, 15.123], [7.535, 1.656, 16.12], [0.441, 8.817, 17.532], [2.71, 3.913, 14.462], [5.439, 1.492, 16.029], [3.193, 1.511, 14.834], [9.015, 9.235, 12.538], [6.084, 9.182, 15.099], [9.773, 8.221, 14.823], [10.48, 2.762, 14.733], [9.858, 5.744, 16.168], [4.291, 8.831, 15.879], [6.068, 6.044, 18.99]]}, "structure_after_r2SCAN": {"cell_angstrom": [10.5, 10.5, 29.0], "elements": "Si O O O O Si Si O O O Si O Si O O Si Si O Si Si O O O O O O O Si O O Si O O O O O O O Si O Si Si O O Si O Si O O O O Si O O O O Si O O O Si O O Si O O Si O O Si Si Si O Hf Hf O O O O O O O O Hf O Hf O O O O O Hf O Hf O Hf O O O O O Hf Hf O O Hf Hf O O O O O Hf Hf O O O O Hf Hf O O O O Hf Hf O O O O Hf Hf O O Hf Hf O Hf Hf O O O Hf O In In Na O In O O O Na O O O Na Na In O", "tags": "0000010110110111001010101011001011000011011001010110110111100001101001002212221211111122212121211221211122121112221111221221121112222221122122111111111111111111", "positions_angstrom": [[2.89, 8.423, 6.022], [7.888, 6.806, 6.37], [8.286, 2.009, 7.348], [9.665, 8.575, 5.874], [4.387, 8.602, 5.446], [9.661, 0.183, 12.388], [6.776, 9.222, 8.903], [4.263, 3.515, 9.854], [0.559, 4.3, 12.994], [8.072, 8.752, 8.039], [9.637, 7.869, 13.171], [9.076, 4.648, 11.048], [1.938, 3.24, 7.089], [7.369, 0.046, 9.659], [6.527, 5.113, 13.137], [8.703, 5.924, 10.103], [1.843, 8.073, 8.563], [3.144, 2.26, 6.609], [7.098, 6.359, 12.307], [1.388, 6.0, 6.564], [6.211, 2.067, 10.778], [4.971, 0.527, 5.857], [0.627, 7.541, 12.492], [1.742, 9.541, 5.664], [7.229, 6.198, 10.682], [8.966, 5.626, 8.558], [9.678, 7.215, 10.393], [0.07, 4.236, 11.428], [0.643, 9.047, 8.022], [0.4, 2.81, 6.785], [0.649, 1.35, 10.219], [2.182, 4.626, 6.326], [3.939, 8.771, 11.918], [0.23, 0.121, 11.153], [7.006, 9.18, 5.612], [5.868, 2.868, 6.301], [1.496, 6.551, 8.095], [10.315, 5.756, 6.266], [0.702, 7.021, 10.907], [5.972, 8.442, 10.072], [8.16, 8.385, 6.445], [7.052, 0.726, 11.1], [7.723, 6.414, 15.704], [10.125, 0.452, 6.394], [8.85, 5.644, 6.935], [2.273, 1.472, 10.089], [0.329, 9.528, 6.484], [1.794, 7.965, 10.172], [4.987, 1.571, 8.36], [0.192, 2.739, 10.912], [0.97, 5.428, 10.725], [9.874, 1.693, 7.366], [8.392, 1.113, 11.934], [6.128, 10.239, 11.975], [2.157, 7.042, 5.586], [6.198, 7.653, 12.558], [5.498, 8.777, 11.616], [2.577, 3.5, 11.645], [8.609, 6.65, 12.938], [5.635, 9.435, 7.776], [4.702, 1.822, 6.768], [6.578, 3.609, 8.662], [3.113, 8.473, 7.639], [2.258, 4.428, 12.958], [10.409, 0.618, 13.726], [1.97, 3.516, 8.674], [2.746, 3.052, 10.07], [10.328, 1.296, 8.851], [8.047, 4.34, 6.471], [5.545, 2.66, 9.446], [7.188, 3.207, 7.193], [5.518, 9.542, 6.163], [3.544, 2.072, 21.554], [10.543, 0.602, 22.947], [7.778, 8.508, 15.729], [7.039, 2.072, 21.558], [5.288, 4.559, 23.324], [5.294, 7.0, 23.374], [1.49, 5.885, 19.182], [5.295, 9.809, 23.32], [7.115, 8.628, 17.529], [6.999, 2.807, 17.778], [8.887, 8.648, 19.724], [1.987, 7.339, 17.846], [9.954, 0.924, 18.498], [10.295, 4.721, 19.254], [10.54, 4.6, 21.367], [10.538, 7.323, 21.561], [0.049, 9.851, 21.362], [8.7, 10.377, 15.882], [1.796, 9.806, 23.318], [7.082, 7.63, 19.164], [3.541, 4.6, 21.368], [3.381, 5.254, 15.878], [10.541, 2.074, 21.56], [7.106, 4.338, 19.196], [1.862, 8.527, 19.697], [3.542, 7.321, 21.564], [8.789, 4.559, 23.322], [5.332, 8.565, 19.768], [7.046, 7.319, 21.555], [3.24, 4.575, 19.204], [6.862, 4.794, 15.051], [2.777, 5.895, 12.7], [1.796, 1.748, 23.37], [3.544, 0.602, 22.945], [3.679, 9.875, 19.25], [8.788, 7.004, 23.382], [1.618, 6.251, 16.196], [1.284, 1.29, 16.154], [8.822, 3.349, 19.806], [3.548, 9.846, 21.363], [7.042, 5.853, 22.951], [8.79, 3.189, 21.849], [5.12, 3.559, 19.551], [4.845, 0.819, 18.65], [3.131, 3.318, 17.54], [2.514, 9.324, 14.731], [7.04, 0.604, 22.949], [8.791, 8.439, 21.846], [3.473, 8.772, 17.555], [1.789, 4.556, 23.322], [8.796, 9.812, 23.314], [3.622, 5.97, 17.81], [1.068, 2.028, 17.962], [1.791, 8.437, 21.846], [5.233, 4.275, 16.06], [8.661, 5.846, 18.95], [1.965, 0.485, 19.003], [5.289, 1.752, 23.377], [5.291, 3.192, 21.849], [5.294, 8.437, 21.848], [1.785, 6.998, 23.376], [7.042, 9.849, 21.366], [10.537, 5.852, 22.952], [5.01, 2.427, 17.506], [0.058, 3.776, 17.544], [1.792, 3.19, 21.847], [3.539, 5.851, 22.954], [8.131, 3.298, 15.099], [8.79, 1.752, 23.376], [7.043, 4.597, 21.367], [0.134, 9.712, 19.176], [1.664, 3.335, 19.712], [2.902, 7.781, 13.356], [0.454, 9.968, 15.496], [7.553, 0.785, 19.416], [4.114, 6.876, 15.015], [7.506, 1.524, 15.929], [0.488, 8.761, 17.386], [2.736, 3.859, 14.4], [5.405, 1.366, 15.891], [3.16, 1.466, 14.649], [9.023, 9.186, 12.487], [6.174, 9.157, 14.937], [9.805, 8.146, 14.755], [10.455, 2.705, 14.686], [9.959, 5.716, 15.974], [4.373, 8.878, 15.733], [6.125, 5.974, 18.793]]}, "run_times": ["melt and quench of 2 cells with the learned potential PET-MAD, 64 runs (160 atoms): 1,886 to 6,805 s each on 4 vCPUs (AMD EPYC, Intel Xeon).", "r²SCAN relaxation, 128 runs (160 atoms): 115 to 591 s each on 16 vCPUs (AMD EPYC, Intel Xeon).", "HSE06 single point, 4 runs (160 atoms): 429 to 851 s each on 16 vCPUs (AMD EPYC, Intel Xeon)."]}